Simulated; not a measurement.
{"formula": "Fe2Pd8Cu", "space_group": "C2/m", "property": "electric field gradients and quadrupole couplings", "method": {"name": "r²SCAN", "program": "our DFT code", "known_error": "In our tests on 74 crystals, none a known magnet or with a U, 83 quadrupole couplings lay typically 10% from the measured ones, but small ones can be far off, and in four salts with nearly degenerate d orbitals Fe's Mössbauer splittings were mostly 1.6 to 3 times too large."}, "notes": ["The gradients are for atoms at rest. Vzz is the tensor's principal value of largest size. A coupling is the size of eQVzz/h, for the isotope's tabulated quadrupole moment Q (Stone, IAEA, INDC(NDS)-0833, 2021). A site's number counts its element's sites in the structure's order.", "The gradients are those of the magnetic state, whose order, uneven filling of the orbitals or slight distortion can give a site a gradient or an asymmetry that the structure's symmetry forbids. Where it makes a site's atoms differ, the largest is given. An NQR line leaves out the hyperfine field of that order, which would split it.", "The remaining notes are on the crystal's structure and ground state.", "r²SCAN puts the magnetic metals Cr, Fe and Co too low in energy beside many of their compounds, so one that has been made can seem unstable, most of all where that element is among its competing phases.", "r²SCAN can give a metal moments that are too large, or that the real one lacks, and can choose the wrong order."], "caution": "Some of these results are doubtful; see the notes after them.", "values": {"sites": {"Fe": {"Vzz_1e21_V_per_m2": -1.71, "asymmetry": 0.18}, "Pd1": {"Vzz_1e21_V_per_m2": 3.29, "asymmetry": 0.17, "isotope": "105Pd", "quadrupole_coupling_size_MHz": 52.5, "highest_NQR_line_MHz": 15.7}, "Pd2": {"Vzz_1e21_V_per_m2": 2.11, "asymmetry": 0.43, "isotope": "105Pd", "quadrupole_coupling_size_MHz": 33.7, "highest_NQR_line_MHz": 9.76}, "Pd3": {"Vzz_1e21_V_per_m2": 3.77, "asymmetry": 0.95, "isotope": "105Pd", "quadrupole_coupling_size_MHz": 60.1, "highest_NQR_line_MHz": 16.0}, "Pd4": {"Vzz_1e21_V_per_m2": 1.56, "asymmetry": 0.4, "isotope": "105Pd", "quadrupole_coupling_size_MHz": 24.9, "highest_NQR_line_MHz": 7.25}, "Cu": {"Vzz_1e21_V_per_m2": 0.35, "asymmetry": 0.98, "isotope": "63Cu", "quadrupole_coupling_size_MHz": 1.84, "highest_NQR_line_MHz": 1.06}}}, "structure": {"cell": {"a": 13.646, "b": 3.938, "c": 6.12, "beta": 106.8}, "sites": [["Fe", "4i", 0.2768, 0, 0.3491], ["Pd", "4i", 0.0993, 0, 0.4597], ["Pd", "4i", 0.1788, 0, 0.9185], ["Pd", "4i", 0.3546, 0, 0.7978], ["Pd", "4i", 0.4559, 0, 0.2676], ["Cu", "2a", 0, 0, 0]], "relaxed_in": "r²SCAN", "starting_structure": "a calculated one from the Alexandria database"}, "ground_state": {"method": "r²SCAN", "program": "our DFT code", "energy_above_hull_meV_per_atom": 27, "magnetic_order": "ferromagnetic"}, "notes_on_the_results": {"notes": ["At Cu, a coarser mesh of k-points changes the gradient by 10%.", "By Löwdin's projections, Cu's d orbitals hold 9.77 electrons, and dxy + dx²−y² − (dxz + dyz)/2 − dz² is 0.00, with z along the axis of Vzz. These counts move charge from anions to cations, so they compare only between sites with like neighbours, and to about 0.03 electron. A positive imbalance makes Vzz more positive, but uneven p orbitals, which aren't counted, often outweigh it.", "The gradient at Pd1, Pd2, Pd3 and Pd4 is what is left of large parts that cancel. In our repeats of gradients over 0.3 × 10²¹ V/m² that passed our other checks, our DFT code's and VASP's sizes differed by over a quarter at 3 of 36 sites of Pd and 12 of 55 of Pt.", "At Fe, Pd1, Pd2, Pd3 and Pd4, a coarser mesh of k-points may change the gradient by up to a quarter, or by 0.04 × 10²¹ V/m² where it is small.", "Where the asymmetry is near 1, Vzz's sign and axis say little."]}, "run_times": {"this_property": ["Our DFT code, r²SCAN single point with electric field gradients, 2 runs (11 atoms, spin-polarised): 58 s (600 k-points) and 2.2 min (1,280 k-points) on 16 vCPUs (AMD EPYC).", "Our DFT code, r²SCAN single point (11 atoms, 588 k-points, spin-polarised): 81 s on 16 vCPUs (AMD EPYC).", "Together these used 72 vCPU-minutes."]}}